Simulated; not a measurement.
{"formula": "Ag6BiF12", "space_group": "P-1", "property": "magnetic ground state among collinear orders", "method": {"name": "r²SCAN", "program": "dft", "known_error": "On insulators without a U in our tests, it told rightly whether a magnet has a net moment or is an antiferromagnet in 124 of 135, missed measured ordered moments by 0.4 μB on average, and gave an order to 9 of 22 that really have none. Its competing phases and elements may have used one too. Put on one zero, their energies agreed within 0.13 meV per atom in nine of ten, but about one magnetic run in fifty ended in another state."}, "notes": ["The moments are spins alone, and a site's is that within a sphere whose radius is about 0.4 of its atom's shortest bond.", "A label such as Ag2 counts that element's sites, in the structure's order.", "The values with spin–orbit coupling rest on a further run, with no atom moved and the spins started along c. All the others leave it out."], "caution": "Some of these results are doubtful; see the notes after them.", "values": {"magnetic_order": "antiferromagnetic", "kind_of_order_is_decided_in_this_method": false, "net_moment_μB_per_formula_unit": 0.0, "site_moments_μB": {"Ag2": [0.47, -0.47], "Ag1": [0.42, -0.42], "Ag5": [0.09, -0.09], "Ag6": [0.09, -0.09], "Ag3": [0.03, -0.03], "Ag4": [0.51, -0.51], "F7": [0.11, -0.11], "F8": [0.13, -0.13], "F3": [0.13, -0.13], "F2": [0.11, -0.11], "F5": [0.1, -0.1], "F1": [0.15, -0.15], "F4": [0.08, -0.08], "F6": [0.04, -0.04], "F9": [0.06, -0.06], "F10": [0.07, -0.07]}, "with_spin_orbit": {"sizes_of_spin_moments_μB": {"Ag": {"from": 0.03, "to": 0.51}, "F": {"from": 0.0, "to": 0.15}}}, "without_it_on_the_same_k_points": {"sizes_of_spin_moments_μB": {"Ag": {"from": 0.03, "to": 0.51}, "F": {"from": 0.0, "to": 0.15}}}}, "structure": {"cell": {"a": 6.767, "b": 8.633, "c": 10.451, "alpha": 92.17, "beta": 90.08, "gamma": 106.97}, "sites": [["Ag", "2i", 0.0819, 0.4703, 0.3295], ["Ag", "2i", 0.0925, 0.9916, 0.838], ["Ag", "2i", 0.1887, 0.4027, 0.9823], ["Ag", "2i", 0.1938, 0.8712, 0.4791], ["Ag", "2i", 0.3554, 0.298, 0.6029], ["Ag", "2i", 0.3765, 0.7844, 0.1097], ["Bi", "2i", 0.4542, 0.2133, 0.2365], ["F", "2i", 0.0744, 0.3488, 0.5089], ["F", "2i", 0.0784, 0.5604, 0.143], ["F", "2i", 0.1107, 0.026, 0.612], ["F", "2i", 0.1237, 0.2449, 0.1677], ["F", "2i", 0.1857, 0.944, 0.1808], ["F", "2i", 0.2279, 0.7083, 0.6886], ["F", "2i", 0.2842, 0.2343, 0.8362], ["F", "2i", 0.3143, 0.7211, 0.3578], ["F", "2i", 0.3676, 0.935, 0.892], ["F", "2i", 0.4171, 0.0985, 0.4324], ["F", "2i", 0.44, 0.4305, 0.3469], ["F", "2i", 0.4648, 0.6327, 0.9321]], "relaxed_in": "r²SCAN", "starting_structure": "a calculated one from the Alexandria database"}, "ground_state": {"method": "r²SCAN", "program": "dft", "energy_above_hull_meV_per_atom": 30}, "notes_on_the_results": {"notes": ["As its structure relaxed, its spins took another pattern, or gathered on other atoms, than in any order that was first compared. In most such crystals with a gap, another of our runs found a state with parallel spins that lay nearly as low, or lower. So its lead over parallel spins may not measure their coupling, and the kind of order isn't decided.", "By their coarse meshes of k-points, the list's energies can be several meV off.", "The crystal's relaxation began in space group R-3 with 19 atoms in the primitive cell, and didn't keep that symmetry.", "Spins are opposed in all of the Ag2–Ag2 pairs at 3.62 Å and in none of the Ag1–Ag4 pairs at 3.66 Å. The spins form (1 0 −1) layers 2.6 to 2.9 Å apart, two up and two down.", "This is the lowest state found from 16 collinear starts. The list's distances and energies, per magnetic atom, are from rougher runs with fewer k-points, on one structure from earlier in the search, far from the final one. The order that ends lowest has none at 3.67 Å, 1/5 at 3.70 Å, 1/3 at 4.15 Å and none at 4.16 Å opposed. With the two compared states relaxed and with the full k-points, this state lies 55 meV per magnetic atom below parallel spins. The list leaves out further states, from +48 up. The atoms that count as magnetic here are half of the Ag.", "This order ends lower than any in the list, after a relaxation that strains the crystal by up to 2.0% and shifts atoms by up to 1.49 Å.", "A start with parallel spins that is relaxed from this order's structure ends 0.2 meV per magnetic atom above it. So the larger difference holds a change of structure, and isn't only a coupling of the spins.", "The ground state's band edges weren't searched for again with spin–orbit coupling, so its gap with that may be too wide.", "Without a U, the gap in r²SCAN of a compound with moments on an open d shell can be several times too narrow."]}}